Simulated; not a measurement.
{"formula": "Ta2NbPt3", "space_group": "Pmma", "property": "optical response and colour of a metal", "method": {"name": "r²SCAN", "program": "dft", "known_error": "In our tests on 21 metals, its reflectance near 633 nm missed the measured one by 4 percentage points in the median, but by 19 to 28 in copper, TiN and AuAl₂, and in an earlier test by 38 in VN."}, "notes": ["The spectrum is that of independent particles, without local fields or spin–orbit coupling. The free electrons' damping isn't calculated, but taken as 0.1 eV. The transitions between bands are smeared by 0.1 eV, and their lifetimes, which would smooth peaks and dips, are left out.", "A reflectance is a flat surface's at normal incidence, and the colour is that of its mirror reflection in daylight. They and ε are means over polarisations. The film is free-standing and has that mean ε, and the sunlight is AM1.5G. The sphere is far smaller than the wavelength, and a value for a range is a mean over photon energy.", "The lowest plasmon is taken as the first energy at which ε₁ rises through zero with an ε₂ under 2, or under 5 if that zero is sharp. The strongest peak of energy loss can lie far higher. Over 8 eV ε₁ often grazes zero, so the plasmon can be many eV wide, and another zero could have counted. Its energy hasn't been tested against measurement."], "structure": {"cell": {"a": 13.898, "b": 2.8, "c": 4.983}, "sites": [["Ta", "4i", 0.0831, 0, 0.1566], ["Nb", "2e", 0.25, 0, 0.4977], ["Pt", "2f", 0.25, 0.5, 0.9975], ["Pt", "4j", 0.083, 0.5, 0.6583]], "relaxed_in": "r²SCAN", "starting_structure": "a calculated one from the Open Quantum Materials Database"}, "values": {"unscreened_plasma_energy_of_free_electrons_eV": 4.83, "least_unscreened_plasma_energy_over_polarisations_eV": 3.37, "polarisation_of_plasmon_and_onset": "along b", "lowest_plasmon_eV": 14.45, "interband_onset_eV": null, "reflectance_percent": {"450 nm": 55, "550 nm": 62, "633 nm": 63, "650 nm": 62}, "permittivity_at_633_nm": {"ε1": -4.8, "ε2": 31}, "interband_ε2": {"0.5 eV": 77, "0.75 eV": 56, "1 eV": 43, "1.25 eV": 42, "1.5 eV": 36, "2 eV": 30, "3 eV": 14, "5 eV": 13}, "plasmonic_quality_−ε1/ε2_at_633_nm": 0.15, "colour_CIELAB": {"L*": 83, "a*": -1, "b*": 6, "C*": 6}, "sunlight_absorbed_by_an_opaque_piece_percent": 37, "daylight_through_a_10_nm_film_percent": 17, "width_of_hyperbolic_range_eV": 0.0, "absorption_of_a_small_sphere_in_water_um2_per_um3": {"400 to 700 nm": 13, "700 to 1350 nm": 3.8}, "mean_interband_ε2_from_800_to_2500_nm": 48}, "ground_state": {"method": "r²SCAN", "program": "dft", "energy_above_hull_meV_per_atom": 4, "magnetic_order": "none"}, "notes_on_the_results": {"notes": ["The free electrons' plasma energy is 4.83 eV (3.4 along a, 6.4 along b and 4.1 along c). The plasmon is given for light polarised along b, where the crystal conducts best. That polarisation's ε₁ first rises through zero at 1.34 eV, but with an ε₂ of 35 that is too damped to count as a plasmon. The lowest zero that is sharp, or has little loss, is the plasmon at 14.45 eV.", "For light polarised along b, the ε₂ of the transitions between bands is already over 1 at 0.3 eV, the lowest energy that is looked at, so no onset is given. A clear window, in which it stays under 1 just above the plasmon, is looked for only where the plasmon lies under 5 eV.", "At 633 nm, by axis, ε is −6.5 + 30i along a, −9.4 + 40i along b and 1.6 + 24i along c. Depending on the polarisation, it reflects 64% along a, 68% along b and 55% along c, a contrast of 13 points.", "The absorption of a small sphere of it in water has no strong, clear peak between 0.5 and 5 eV, but rises to 40 μm² per μm³ by 5 eV. The sphere's plasmon needs ε₁ near −3.5 and a small ε₂.", "From 3.01 eV to 5.13 eV, ε₁ is negative for one polarisation and positive for another, and that is the widest of several such stretches. But to count as hyperbolic it has to be larger in size than ε₂ in both, and no such range is 0.05 eV wide. Within that stretch it comes nearest at 4.59 eV, where ε is −0.09 + 13i along a, −2.8 + 15i along b and 2.6 + 13i along c."]}, "run_times": {"this_property": ["r²SCAN single point with independent-particle optics (12 atoms, 336 k-points, 168-point k-mesh for the optics, 215 bands, k·p interpolation between the k-points): 4.6 min on 4 vCPUs (AMD EPYC)."]}}